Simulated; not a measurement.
{"material": "amorphous In₀.₆Al₀.₄O₁.₅ on GaN", "family": "amorphous insulators on GaN and silicon carbide", "design": {"channel": "GaN", "host": "In", "guest": "Al", "share": 0.4, "nitrogen": 0}, "what": "band alignment of amorphous In₀.₆Al₀.₄O₁.₅ on GaN(0001)", "method": "The line-up is the mean of 10 stacks in r²SCAN, and the insulator's edges are the median of 6 vibrating cells in dielectric-dependent PBE0. All were quenched with the learned potential PET-MAD. The channel's edges are HSE06's, with spin–orbit coupling. The code is our DFT code, but for the channel's lattice and spin–orbit shift and the permittivity, which are VASP's. The interfaces are abrupt, with no interlayer. A stack has a gap if r²SCAN gives it over 0.3 eV at its one k-point. The others are averaged in, and the barriers are unsound if they are the majority. The optical permittivity is from r²SCAN in VASP.", "check_against_measurements": {"summary": "Barriers for holes were compared with 18 photoemission values from three groups, mostly of simple oxides on GaN. A change of insulator within one group's values was 0.63 eV off, against 1.03 eV for predicting no change, but among the metal oxides alone it was hardly better than predicting no change. Barriers for electrons failed the same check (1.6 eV off, no better than no change), and oxynitrides, the interface's own dipole and the other properties are unchecked.", "properties": {"barrier for holes": {"bar": "missed, with an error in a change of 0.63 eV, where 0.5 was allowed and predicting no change gives 1.03", "least_change_taken_as_resolved": "0.65 eV"}}, "failed": {"barrier for electrons": "an error in a change of 1.63 eV, against a bar of 0.50 and 1.60 for predicting no change"}}, "known_limit": "Against 12 measured cases on GaN and SiC, ten of this method's conduction edges were within about 0.8 eV, as often high as low. MgO's was about 3 eV too low, and that of an oxide of Al and Ti 1.5 eV too high. So a change in the barrier for electrons between insulators was no better than predicting none.", "caveats": ["By our own rule, a cell is partly crystallised if its cations' strongest Bragg peak is over half a perfect crystal's. Glassy ones have 0.15 to 0.4 of it, and some lie between.", "The hybrid's gaps of these glasses can miss those of real films by about 2 eV either way. Silica's is 9.9 eV against a measured 8.9 (Afanas'ev and Stesmans, 2000), and MgO's barriers on GaN are 2.3 eV for holes and 0.1 for electrons, against a measured 1.2 and 2.8 (Supardan and colleagues, 2019)."], "percent_of_stacks_with_a_gap": 100.0, "channel_gap_ev": 3.154, "values": {"electron_barrier_ev": -0.474, "hole_barrier_ev": 1.22, "insulator_gap_ev": 3.9, "density_g_cm3": 5.283, "optical_permittivity": 3.592}, "standard_errors_of_sampling": {"electron_barrier_ev": 0.108, "hole_barrier_ev": 0.111, "insulator_gap_ev": 0.076, "density_g_cm3": 0.045, "optical_permittivity": 0.028}, "partly_crystallised_but_counted_with_the_rest": {"stacks": "0 of 10", "cells_of_the_glass": "0 of 6"}, "definitions": "The barrier for holes is the channel's valence edge less the insulator's, and that for electrons is the insulator's conduction edge less the channel's. By our own rule, the glass's valence edge passes over one filled level for every 20 anions, which in oxides usually puts it 0.2 to 0.7 eV under the highest, and with nitrogen can put it further. Its conduction edge passes over up to as many empty levels that are spread over fewer than ten atoms.", "run_times": ["r²SCAN and HSE06 on the channel's crystal in our DFT code (4 atoms): 11 s on 16 vCPUs (Intel Xeon).", "melt, quench and vibrations of the glass with PET-MAD, 6 runs (120 atoms): 2,015 to 5,563 s each on 4 vCPUs (AMD EPYC).", "r²SCAN relaxation of the glass in our DFT code, 6 runs (120 atoms): 135 to 402 s each on 16 vCPUs (Intel Xeon).", "levels of the glass in our DFT code, once with HSE06 and twice with dielectric-dependent PBE0, 6 runs (120 atoms): 400 to 632 s each on 16 vCPUs (Intel Xeon).", "melt and quench of the insulator on the channel with PET-MAD, 10 runs (302 atoms): 809 to 1,799 s each on 16 vCPUs (AMD EPYC, Intel Xeon).", "r²SCAN relaxation of the stack in our DFT code, 10 runs (392 atoms): 377 to 898 s each on 16 vCPUs (Intel Xeon)."]}